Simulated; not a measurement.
{"formula": "PbN2S2", "space_group": "P2_12_12_1", "property": "spin–orbit splittings at the band edges", "method": {"name": "r²SCAN with spin–orbit coupling", "program": "dft", "known_error": "In our tests on 11 semiconductors with no atom heavier than tellurium, r²SCAN's split-off energies were typically 5% under the measured ones (in Carrier and Wei, arXiv:cond-mat/0403409), while its gaps are usually too narrow, and its spin splittings have had only one test against measurement (Sakano et al., arXiv:1205.3005)."}, "notes": ["The bands, and so the gap, were made self-consistent with spin–orbit coupling, with no atom moved.", "Coordinates of k are in the reciprocal axes of the conventional cell."], "caution": "The crystal's structure or ground state is in some doubt; see the notes after the results.", "structure": {"cell": {"a": 4.132, "b": 7.465, "c": 12.718}, "sites": [["Pb", "4a", 0.0993, 0.1359, 0.1191], ["N", "4a", 0.0139, 0.4057, 0.0188], ["N", "4a", 0.1966, 0.4107, 0.6694], ["S", "4a", 0.0562, 0.5995, 0.7267], ["S", "4a", 0.0865, 0.5893, 0.0685]], "relaxed_in": "r²SCAN+rVV10", "starting_structure": "a calculated one from the Materials Project"}, "values": {"r²SCAN_gap_without_the_coupling_eV": 1.18, "r²SCAN_gap_with_the_coupling_eV": 1.16, "valence_top_at": "near k = (0.21, 0, 0)", "conduction_bottom_at": "near k = (0, 0.04, 0)", "valence_spin_splitting_meV": 22, "conduction_spin_splitting_meV": 11, "conduction_spin_splitting_coefficient_α_eV_Å": 0.16}, "ground_state": {"method": "r²SCAN+rVV10", "program": "dft", "energy_above_hull_meV_per_atom": 502, "magnetic_order": "none"}, "notes_on_the_results": {"notes": ["Without the coupling, neither edge is a threefold level that lies clear of the other bands, so no split-off energy is given.", "Spins at the valence edge: the band's two branches lie 22 meV apart, with their spins along [1 0 0]. The edge is a valley away from the k-points at which time reversal makes them meet, so it has no linear coefficient.", "Spins at the conduction edge: the band's two branches lie 11 meV apart. The edge lies 0.035 Å⁻¹ from Γ, where time reversal makes them meet, and 3.2 meV lower than the band there. Near Γ they part by 2αk, with a linear coefficient α of 0.16 eV Å across [1 0 0] and next to nothing along it. The spins turn the opposite way to k as k goes round the point, in Dresselhaus's pattern. Their component along any one axis makes up at most 51% of their squared length, with each direction of k weighted by its splitting squared. Rashba's pattern makes up 0% of the spins' squared length, with the same weights.", "The remaining notes are on the crystal's structure and ground state.", "Learned potentials relaxed some other structures of this formula and put them higher, and DFT didn't calculate them, so one may still be lower.", "Spin–orbit coupling narrows the gap in r²SCAN+rVV10 little, if at all. In our tests on such compounds of Pb, Bi or Po, that gap was typically 20 to 30% narrower than HSE06's, which may itself be too wide."]}, "run_times": {"this_property": ["r²SCAN single point (20 atoms, 30 k-points): 10 s on 4 vCPUs (Intel Xeon).", "r²SCAN single point (20 atoms, 135 k-points): 9 s on 16 vCPUs (AMD EPYC).", "r²SCAN single point with band energies, 2 runs (20 atoms, 30 k-points): 8 s (bands at 42 k-points) and 9 s (bands at 67 k-points) on 16 vCPUs (AMD EPYC).", "r²SCAN single point with band energies (20 atoms, 30 k-points, bands at 17 k-points): 26 s on 4 vCPUs (Intel Xeon).", "r²SCAN+SOC single point with band energies (20 atoms, 30 k-points, with a search for the band edges over many further k-points): 58 s on 16 vCPUs (AMD EPYC).", "Together these used 25 vCPU-minutes."]}}